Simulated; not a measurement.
{"formula": "LiInPaCl6", "space_group": "P-31c", "property": "refractive index and optical absorption", "method": {"name": "r²SCAN+rVV10 by independent particles, moved to HSE06's gap, without excitons, local fields, phonons or spin–orbit coupling", "program": "dft", "known_error": "We have no test on magnets, and in our tests on 54 other crystals with direct gaps over 1.2 eV, it missed the refractive index measured below the gap by 3% on average."}, "notes": ["Spin–orbit coupling, which is left out, splits a partly filled f shell, and may change the gap and this spectrum markedly.", "The onsets share the error of HSE06's gap. We have no test on such magnets, and in our tests on four magnetic dioxides of actinides HSE06 missed the measured gap by 0.3 eV on average.", "Coordinates of k are in the reciprocal axes of the conventional cell.", "The remaining notes are on the crystal's structure and ground state.", "Few compounds of Pa have been made, so a missing competing phase is likelier than usual.", "A partly filled 5f shell has several states in r²SCAN, and a calculation can end in one that is up to 0.1 eV per atom above the lowest, with another gap and another ranking of the magnetic orders.", "r²SCAN puts the filled 5f levels of protactinium too high and the empty ones too low, so the real gap may be much wider than r²SCAN's, as it was by 1.5 to 2 eV in our tests of three dioxides.", "With spin–orbit coupling a gap in r²SCAN+rVV10 is usually too narrow, so it needn't be nearer the real one than the gap without.", "r²SCAN+rVV10 can choose the wrong magnetic order, or give one to a crystal that really has none."], "caution": "Some of these results are doubtful; see the notes after them.", "values": {"refractive_index_at_long_wavelengths": 1.76, "electronic_permittivity": 3.1, "refractive_index_at_589_nm": 1.79, "refractive_index_at_589_nm_by_polarisation": {"across c": 1.79, "along c": 1.8}, "birefringence_at_long_wavelengths": 0.005, "birefringence_at_589_nm": 0.007, "abbe_number": 33, "onset_of_direct_absorption_at_1_per_μm_eV": 4.63, "onset_above_band_gap_eV": 1.28, "onset_of_direct_absorption_at_10_per_μm_eV": 5.0, "direct_absorption_at_589_nm_per_μm": 0, "efficiency_of_an_ideal_solar_cell_0.5_μm_thick_by_direct_absorption_percent": 0.4}, "structure": {"cell": {"a": 6.752, "c": 13.514}, "sites": [["Li", "2c", "1/3", "2/3", 0.25], ["In", "2b", 0, 0, 0], ["Pa", "2d", "2/3", "1/3", 0.25], ["Cl", "12i", 0.0085, 0.3727, 0.1389]], "relaxed_in": "r²SCAN+rVV10", "starting_structure": "a calculated one from the Alexandria database"}, "ground_state": {"method": "r²SCAN+rVV10", "program": "dft", "energy_above_hull_meV_per_atom": 22, "magnetic_order": "ferromagnetic", "kind_of_order_is_decided_in_this_method": false}, "notes_on_the_results": {"notes": ["Every transition is moved up by 2.09 eV, which makes the least direct gap 3.40 eV, as in HSE06. The band gap in HSE06 is 3.35 eV, and without phonons nothing is absorbed between the two.", "The transition across r²SCAN+rVV10's least direct gap, at a point near k = (0.33, 0.28, 0.33), is forbidden or nearly so: its Kane energy 2|p|²/m is under 0.01 eV. The first transition at that point whose mean Kane energy is 1 eV or more lies 2.74 eV higher.", "Direct absorption that is under 1 per μm, but can still matter in a thick piece, begins at the least direct gap of 3.40 eV.", "Some polarisation reaches 1 per μm at 3.46 eV, but from 3.47 to 4.62 eV none does, and only at 4.66 eV do they all. By axis, it is first reached at 3.46 eV across c and 4.66 eV along c. In between, the strongest absorption falls back to 0.00 per μm, at 3.98 eV.", "Up to 10 eV, the mean ε₂, smoothed by 0.1 eV, has 5 peaks, of which the lowest in energy and the most prominent are 0.99 at 5.4 eV, 2.8 at 6.6 eV, 3.7 at 7.4 eV and 4.7 at 8.7 eV.", "The shift exceeds the gap that it corrects, so the strength of the absorption near the edge is uncertain. Where that absorption is strong, the index is uncertain too, even at long wavelengths. In a magnet one shift for all transitions is crude, and those within an ion's own shell, which colour many such crystals, are missing. With Pa, spin–orbit coupling could lower the edge by anything from almost nothing to about 1.2 eV, and no value from this spectrum is corrected for that. If p, d or f levels of Pa form a band edge, spin–orbit coupling mixes them, which can brighten a weak or forbidden transition, though not one that parity forbids, and can shrink the spread between polarisations. r²SCAN+rVV10 misplaces the f levels of Pa, so the transitions from or to them are unreliable.", "A weaker band lies below the main absorption, and the onset at 1 per μm may be either's.", "The remaining notes are on the crystal's structure and ground state.", "The ground state's moments on protactinium are the spins alone, without the orbital moments that spin–orbit coupling brings. The real moments on protactinium, and their order, may be quite different, or they may vanish.", "The magnetic order is undecided, since the lowest states are too close to rank with confidence."]}, "run_times": {"this_property": ["HSE06 single point with band energies (18 atoms, 18 k-points, bands at 4 k-points, spin-polarised): 4.0 min on 16 vCPUs (Intel Xeon).", "HSE06 single point with band energies (18 atoms, 18 k-points, bands at 4 k-points, spin-polarised): 2.9 min on 32 vCPUs (AMD EPYC).", "PBEsol+U single point, 2 runs (18 atoms, 12 k-points, spin-polarised): 13 to 23 s each on 4 vCPUs (Intel Xeon).", "PBEsol+U search for the lowest filling of the orbitals (18 atoms, 12 k-points, spin-polarised, light settings): 9 s on 4 vCPUs (AMD EPYC).", "r²SCAN+rVV10 single point with independent-particle optics, 2 runs (18 atoms, 75 k-points, spin-polarised): 21 s (1 k-point for the optics, 53 empty bands) and 5.5 min (118 empty bands, k·p interpolation between the k-points) on 16 vCPUs (AMD EPYC).", "Together these used 4.2 vCPU-hours."]}}